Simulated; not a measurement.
{"material": "amorphous Si₆₇Ba₃₃ oxide", "family": "optical oxide films and glasses", "design": {"base": "Si", "second": "Ba", "second_percent": 33, "third": null, "third_percent": 0, "fourth": null, "fourth_percent": 0}, "nominal_atomic_percent": {"Ba": 12.36, "O": 62.55, "Si": 25.09}, "method": "One cell of this glass, which learned potentials quenched from the melt and DFT then relaxed. One cell's values scatter about the glass's. Springs kept the hot anions from pairing. So fast a quench leaves more disorder than a real glass has, and the composition may really crystallise or unmix. VASP then calculated the cells in r²SCAN+rVV10 at one k-point, without spin. A cell counts as relaxed if no force is over 0.15 eV/Å. A learned potential proposes how the ions follow a strain or a field, and directions in which it slides are pinned. That can leave one cell's modulus a fifth too high. The moduli are Voigt's averages, an upper bound. Neighbours are counted within 1.32 times the cation's usual distance to its three nearest anions, and their means are over the cations. The mean bond length averages each kind of bond's median. The formation energy is from the elements' crystals and molecules, whose runs had their own cutoff and k-meshes, with no correction. The electrons' responses are plain r²SCAN's. The spectrum is of independent electrons on a finer mesh, with the empty bands raised by HSE06's shift. Tauc's line is fitted where α is 30,000 to 200,000 per cm, and no gap is given where it ends well below the cells' lowest transitions. The index is at 633 nm, from ε∞ in a finite field, with that spectrum's dispersion.", "check_against_measurements": {"summary": "Against measurements on dense films and bulk glasses of oxides and oxynitrides, this method's mean error, and its root-mean-square error in a change, were: density 1% low and 5% (45 cases); Young's modulus 18% low and 21% (29 cases); index 1% high and 3% (34 cases); dielectric constant κ 3% low and 37% (76 cases); Tauc gap 13% low and 23% (31 cases, and 1 with no value). Over amorphous materials of all sorts, they were 1% high and 2% for 50 bond lengths, and 1% high and 13% for 53 coordination numbers. No formation energy or thermal conductivity was compared.", "properties": {"density": {"bar": "met", "least_change_taken_as_resolved": "12%"}, "Young's modulus": {"bar": "missed, with an error in a change of 21% (23% among films), against a bar of 11% and 64% for predicting no change", "least_change_taken_as_resolved": "26%"}, "refractive index": {"bar": "missed, with an error in a change of 4.1% among films, against a bar of 3.5% and 19% for predicting no change", "least_change_taken_as_resolved": "7%"}, "dielectric constant κ": {"bar": "missed, with an error in a change of 37% (45% among films), against a bar of 15% and 90% for predicting no change", "least_change_taken_as_resolved": "57%"}, "Tauc gap": {"bar": "missed, with an error in a change of 23%, against a bar of 9% and 39% for predicting no change", "least_change_taken_as_resolved": "26%"}, "mean bond length": {"bar": "missed, with an error in a change of 2.7% among films, against a bar of 2% and 22% for predicting no change", "least_change_taken_as_resolved": "4%"}, "mean coordination number": {"bar": "missed, with an error in a change of 13% (15% among films), against a bar of 10% and 69% for predicting no change", "least_change_taken_as_resolved": "17%"}}}, "atoms_in_the_cell": {"Ba": 12, "O": 62, "Si": 25}, "density_g_per_cm3": 3.748, "youngs_modulus_gpa": 61.47, "mean_coordination": 5.216, "mean_bond_length_angstrom": 2.2, "formation_energy_ev_per_atom": -3.121, "static_dielectric_constant": 8.72, "refractive_index": 1.64, "tauc_gap_ev": 6.045, "bulk_modulus_gpa": 47.745, "shear_modulus_gpa": 23.911, "electronic_dielectric_constant": 2.646, "hse06_gap_between_levels_at_gamma_ev": 5.164, "failures": [], "structure_from_the_learned_potential": {"cubic_cell_side_angstrom": 11.445, "positions_angstrom": {"Ba": [[7.241, 2.484, 10.177], [5.684, 11.355, 5.595], [7.864, 7.131, 0.832], [9.033, 1.591, 6.693], [10.568, 9.926, 9.697], [7.276, 1.318, 2.454], [8.077, 7.06, 6.598], [5.175, 5.783, 9.638], [1.668, 1.462, 6.739], [0.779, 6.188, 11.43], [0.312, 4.917, 4.408], [10.992, 1.024, 2.559]], "O": [[9.23, 8.823, 2.714], [7.584, 9.863, 9.926], [7.786, 8.913, 4.934], [0.557, 0.966, 10.154], [3.121, 0.87, 3.055], [10.025, 4.299, 6.3], [10.873, 4.588, 1.884], [3.043, 4.811, 11.298], [7.905, 6.314, 9.446], [0.868, 4.595, 7.136], [2.715, 11.302, 9.709], [4.018, 10.219, 1.469], [3.224, 5.214, 6.37], [6.408, 9.403, 0.776], [4.25, 1.937, 6.561], [11.24, 0.681, 5.037], [3.015, 3.427, 8.296], [9.041, 2.718, 1.223], [8.992, 3.926, 8.676], [4.728, 1.353, 9.038], [11.248, 2.816, 8.407], [3.714, 8.877, 6.012], [4.813, 3.163, 1.003], [5.702, 4.824, 5.39], [5.096, 10.445, 10.231], [6.856, 0.461, 0.122], [6.74, 2.346, 4.922], [4.242, 10.436, 7.751], [1.889, 0.149, 0.848], [10.104, 8.018, 0.318], [1.925, 10.008, 2.961], [10.849, 11.079, 7.322], [1.614, 7.945, 4.589], [10.609, 5.643, 8.826], [5.283, 8.118, 2.61], [3.746, 8.106, 8.69], [11.076, 3.154, 11.055], [2.744, 7.466, 2.312], [6.227, 8.924, 7.743], [10.791, 10.422, 1.211], [5.634, 3.673, 8.353], [4.317, 3.052, 3.903], [9.478, 1.278, 9.666], [7.331, 11.34, 7.662], [1.264, 8.156, 9.834], [4.635, 5.666, 2.001], [10.396, 9.544, 4.994], [2.814, 2.183, 11.005], [1.703, 2.762, 4.39], [6.553, 4.953, 0.364], [6.447, 4.043, 2.936], [4.076, 6.58, 4.387], [8.837, 9.017, 7.898], [2.385, 5.971, 8.793], [1.565, 7.904, 7.182], [8.769, 11.261, 3.85], [0.261, 8.049, 2.301], [2.427, 3.19, 1.963], [5.902, 10.688, 3.155], [5.142, 6.977, 6.846], [1.385, 10.215, 5.871], [9.388, 5.037, 11.177]], "Si": [[5.805, 3.514, 4.402], [4.243, 11.242, 9.147], [4.202, 6.95, 2.839], [4.626, 8.71, 7.429], [2.361, 4.783, 7.68], [4.56, 5.919, 5.779], [2.167, 7.62, 8.677], [3.231, 3.41, 0.54], [5.433, 9.662, 2.083], [2.086, 8.771, 5.923], [4.498, 2.626, 7.969], [5.649, 4.461, 1.566], [7.541, 9.861, 8.244], [1.628, 8.422, 3.036], [10.045, 3.846, 0.728], [9.12, 5.299, 9.552], [2.019, 0.811, 10.809], [2.8, 11.059, 2.078], [8.932, 9.681, 4.151], [10.695, 4.299, 7.775], [2.895, 2.491, 3.375], [6.524, 10.491, 10.981], [10.444, 8.933, 1.595], [11.205, 10.705, 5.811], [10.823, 2.076, 9.835]]}}, "structure_relaxed_by_dft": {"cubic_cell_side_angstrom": 11.398, "positions_angstrom": {"Ba": [[7.201, 2.51, 10.161], [5.724, 11.285, 5.581], [7.818, 7.092, 0.822], [8.969, 1.615, 6.697], [10.533, 9.883, 9.657], [7.252, 1.301, 2.434], [8.024, 6.974, 6.583], [5.147, 5.828, 9.639], [1.639, 1.475, 6.714], [0.786, 6.154, 11.396], [0.346, 4.966, 4.394], [10.964, 1.084, 2.541]], "O": [[9.156, 8.778, 2.703], [7.595, 9.754, 9.896], [7.717, 8.877, 4.93], [0.571, 0.977, 10.066], [3.085, 0.868, 3.036], [9.96, 4.365, 6.252], [10.844, 4.566, 1.892], [3.066, 4.79, 11.234], [7.862, 6.335, 9.42], [0.85, 4.596, 7.11], [2.722, 11.23, 9.663], [3.988, 10.17, 1.43], [3.212, 5.179, 6.372], [6.373, 9.338, 0.769], [4.241, 1.936, 6.53], [11.173, 0.688, 4.998], [2.974, 3.391, 8.285], [8.988, 2.716, 1.189], [8.951, 3.959, 8.628], [4.729, 1.341, 8.998], [11.173, 2.828, 8.353], [3.691, 8.821, 5.962], [4.813, 3.121, 1.016], [5.701, 4.795, 5.391], [5.107, 10.364, 10.155], [6.859, 0.44, 0.101], [6.744, 2.32, 4.922], [4.24, 10.382, 7.687], [1.849, 0.134, 0.832], [10.045, 7.996, 0.297], [1.925, 9.943, 2.957], [10.796, 11.056, 7.292], [1.574, 7.884, 4.578], [10.568, 5.672, 8.792], [5.233, 8.091, 2.626], [3.733, 8.074, 8.646], [11.047, 3.158, 11.005], [2.706, 7.397, 2.29], [6.221, 8.867, 7.709], [10.726, 10.401, 1.228], [5.586, 3.7, 8.34], [4.311, 3.038, 3.889], [9.426, 1.287, 9.646], [7.326, 11.277, 7.67], [1.286, 8.15, 9.846], [4.657, 5.648, 1.952], [10.345, 9.489, 4.968], [2.832, 2.154, 10.962], [1.688, 2.766, 4.388], [6.575, 4.876, 0.344], [6.449, 4.029, 2.944], [4.028, 6.49, 4.354], [8.839, 8.945, 7.838], [2.362, 5.951, 8.787], [1.538, 7.884, 7.174], [8.711, 11.221, 3.858], [0.23, 8.01, 2.289], [2.422, 3.198, 1.958], [5.86, 10.66, 3.132], [5.125, 6.955, 6.804], [1.372, 10.181, 5.831], [9.367, 5.046, 11.135]], "Si": [[5.799, 3.485, 4.404], [4.246, 11.182, 9.087], [4.175, 6.898, 2.817], [4.621, 8.656, 7.375], [2.338, 4.759, 7.678], [4.538, 5.875, 5.759], [2.154, 7.601, 8.663], [3.237, 3.389, 0.536], [5.395, 9.619, 2.069], [2.064, 8.731, 5.898], [4.473, 2.625, 7.946], [5.663, 4.422, 1.558], [7.542, 9.781, 8.211], [1.6, 8.363, 3.023], [10.008, 3.844, 0.727], [9.085, 5.325, 9.52], [2.017, 0.797, 10.749], [2.772, 11.006, 2.06], [8.873, 9.636, 4.144], [10.629, 4.323, 7.732], [2.879, 2.489, 3.372], [6.527, 10.418, 10.923], [10.374, 8.903, 1.587], [11.141, 10.666, 5.778], [10.78, 2.081, 9.785]]}}, "run_times": ["melt and quench on the learned potential PET-MAD-S 1.6 (with VASP's single points, to correct its pressure), 5 runs (99 to 101 atoms): 7,138 to 9,799 s each on 4 vCPUs (AMD EPYC).", "r²SCAN+rVV10 relaxation in VASP, 6 runs (99 to 101 atoms): 345 to 860 s each on 16 vCPUs (AMD EPYC, Intel Xeon).", "r²SCAN response to a field in VASP, 4 runs (99 to 101 atoms): 882 to 2,048 s each on 16 vCPUs (AMD EPYC, Intel Xeon).", "r²SCAN+rVV10 force constants in VASP, 4 runs (99 to 101 atoms): 624 to 961 s each on 16 vCPUs (AMD EPYC, Intel Xeon).", "r²SCAN+rVV10 elastic constants in VASP, 6 runs (99 to 101 atoms): 666 to 1,556 s each on 16 vCPUs (AMD EPYC, Intel Xeon).", "HSE06 levels in VASP, 4 runs (99 to 101 atoms): 174 to 267 s each on 16 vCPUs (AMD EPYC, Intel Xeon).", "r²SCAN optical spectrum in VASP, 4 runs (99 to 101 atoms): 443 to 633 s each on 16 vCPUs (AMD EPYC, Intel Xeon).", "melt and quench on the learned potential PET-MAD-S 1.6 (101 atoms): 3,402 s on 4 vCPUs (Intel Xeon)."]}